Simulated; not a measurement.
{"formula": "HoPO4", "space_group": "I4_1/amd", "property": "the optical frequencies, with the atoms that move in each", "method": {"name": "lattice dynamics at Γ, starting from the crystal as relaxed in B3LYP", "program": "our DFT code", "run_in": "B3LYP", "as_run": ["Our DFT code calculated the vibrations at Γ by perturbation theory in B3LYP, for the relaxed crystal."], "in_general": "The harmonic frequencies at the zone centre of the primitive cell are calculated in the ground state's own method and magnetic order, for a metal or an insulator. They leave out the longitudinal shift, anharmonicity and the rest of the zone, so they can't show that a crystal is stable. Against 15 or more crystals' measurements, r²SCAN's and HSE06's highest frequency was typically 2 or 3% off, more if soft. Our DFT code gives the force constants, or VASP the forces on displaced atoms, from which our own scripts take them. The scripts impose the crystal's symmetry and the acoustic sum rule, and find the modes.", "caveats": ["Our PAW files hold the 4f electrons of Ho in the core, as those of a trivalent ion, so its 4f moments and levels are left out unless a method treats that shell by name."]}, "notes": ["Our DFT code calculated the vibrations at Γ by perturbation theory in B3LYP, for the relaxed crystal."], "values": {"lowest_optical_vibration_at_Γ_in_cm⁻¹": 132, "highest_vibration_at_Γ_without_the_longitudinal_shift_in_cm⁻¹": 1049}, "structure": {"origin_choice": 2, "cell": {"a": 6.925, "c": 6.04}, "sites": [["Ho", "4a", 0, 0.75, 0.125], ["P", "4b", 0, 0.25, 0.375], ["O", "16h", 0, 0.0762, 0.2152]], "relaxed_in": "B3LYP", "starting_structure": "a measured one from the Crystallography Open Database"}, "notes_on_the_results": {"notes": ["Optical vibrations at Γ in cm⁻¹, each with the element that has the largest share of its kinetic energy: 132 (×2, 83% Ho), 133 (100% O), 139 (95% Ho), 188 (×2, 77% O), 190 (×2, 47% O), 236 (100% O), 259 (54% O), 283 (×2, 75% O), 301 (67% O), 330 (×2, 98% O), 332 (100% O), 422 (100% O), 485 (100% O), 519 (×2, 73% O), 556 (100% O), 579 (×2, 79% O), 629 (67% O), 655 (71% O), 976 (100% O), 977 (×2, 58% O), 991 (100% O), 1009 (×2, 58% O), 1048 (54% O), 1049 (60% O). In a polar crystal these are the transverse frequencies.", "Each element's frequency in cm⁻¹, if one of its atoms moved in every primitive cell, all in step, with the other atoms held, as a root mean square over sites and directions: Ho 148, P 732 and O 592. The root mean square of all the frequencies at Γ, with the three acoustic ones as zero, is 571 cm⁻¹."]}, "run_times": {"this_calculation": ["Our DFT code, B3LYP DFPT Γ-point phonons with their ground state (12 atoms, 4×4×4 k-mesh): 7.3 min on 16 vCPUs (Intel Xeon)."]}}